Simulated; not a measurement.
{"series": "The residual resistivity of CoSi2 (fluorite) with B on sites of Si", "what_changes": "their number", "about": "These values are gathered from the members' own records, and the series may have further members that aren't given here. A pair of members is compared in the methods that have both. The methods disagree on it if two put it in opposite orders, each by more than any stated margin, and it's otherwise too close to tell if one is within that margin. Signs are counted likewise. A percentage is null where the mean size is within the margin. Agreement between methods doesn't show that they're right.", "quantities": [{"quantity": "the residual resistivity, in µΩ·cm", "methods_and_checks": ["The Kubo–Greenwood formula on plane-wave DFT in VASP, with our own extrapolation from an added scattering rate η to none, in three random supercells of about 200 sites, with their atoms at rest after relaxations by a learned potential and then PBEsol. The cells' scatter leaves a value unsure by several per cent or more, in all the methods alike, so close members' order is unsure. We didn't calculate whether a crystal would hold so much disorder. We compared about 680 of our results with about 3 defects for each 100 sites, in PBEsol, with the dilute limit by another method and program, which they needn't match exactly. In hosts with ample carriers, about 530 defects with no spin gave a median of 0.99 times that limit, with four fifths between 0.78 and 1.22 times, and all between 0.3 and 2.5. Another 70 weak scatterers, whose limit is under 5 µΩ·cm, gave 0.8 to 2.3 times, and 34 that were run with spin 0.2 to 1.9. In semimetals and other hosts with few carriers, 46 gave 0.1 to 3.3 times. That leaves out the cases that we call unresolved and ten whose guests lay in another place, and no larger amount was compared. The functionals share these errors, so their spread is no bound on them. This method narrowly passed its lab check on crystals. r²SCAN (or PBEsol, for three with moments) was off by a factor of 1.32 on average, where our limit for passing is 1.35, against the measured residual resistivities of 21 crystals with 2 to 26% of vacancies or solutes. It gave 0.6 to 1.3 times the measured value, but 3.5 times for one nitride whose perfect crystal is unstable. It put in the right order all ten pairs that differ only in amount, and whose measured values differ by over 20%. None had interstitials or exchanged atoms, and none was of NiAl, TiN, Ru, Mo, Rh or Ir."], "members": [{"member": "2.9 for each 100 of all its sites, which is 4% of its Si sites", "r²SCAN": 63.0, "PBEsol": 60.4, "LDA": 59.8}, {"member": "5.8 for each 100 of all its sites, which is 9% of its Si sites", "note": "In the relaxation up to 9 of a cell's atoms on sites moved by over 0.6 Å, so many of its defects may have changed their form, and the name says only how they began.", "r²SCAN": 141.0, "PBEsol": 134.0, "LDA": 133.0}, {"member": "12.1 for each 100 of all its sites, which is 18% of its Si sites", "note": "In the relaxation up to 19 of a cell's atoms on sites moved by over 0.6 Å, so many of its defects may have changed their form, and the name says only how they began.", "r²SCAN": 232.0, "PBEsol": 218.0, "LDA": 214.0}], "agreement": {"margin": 2.0, "all methods": {"on_each_member's_sign": {"agree": 3, "disagree": 0}, "on_each_pair's_order": {"agree": 3, "disagree": 0}}, "PBEsol against r²SCAN": {"on_each_member's_sign": {"agree": 3, "disagree": 0}, "on_each_pair's_order": {"agree": 3, "disagree": 0}, "mean_difference": -7.87, "mean_absolute_difference_as_percent_of_the_mean_size": 5.4, "mean_absolute_difference_in_changes_between_members_as_percent_of_their_mean_size": 6.7}, "LDA against r²SCAN": {"on_each_member's_sign": {"agree": 3, "disagree": 0}, "on_each_pair's_order": {"agree": 3, "disagree": 0}, "mean_difference": -9.73, "mean_absolute_difference_as_percent_of_the_mean_size": 6.7, "mean_absolute_difference_in_changes_between_members_as_percent_of_their_mean_size": 8.8}}}]}